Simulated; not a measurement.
{"formula": "ZrNbFe4", "space_group": "F-43m", "property": "relaxed structure and formation energy", "method": {"name": "r²SCAN", "program": "our DFT code", "known_error": "On magnetic metals in our tests, it missed measured formation enthalpies by 0.08 eV per atom and volumes by 2% on average. Its competing phases and elements may have used any of our builds. Put on one zero, their energies agreed within 0.13 meV per atom in nine of ten, but about one magnetic run in fifty ended in another state."}, "notes": ["A learned potential took the relaxation's first steps, and DFT finished it. No distortion of lower symmetry was looked for, except any that an order of spins or orbitals brings, so the crystal may be unstable against one.", "The hull is built from a list of measured and predicted phases of these elements, in the same method. Most of those were relaxed by a learned potential and then loosely by DFT, which in a few left the potential's cell as it was.", "In our tests the cohesive energies of 22 transition metals missed by 0.4 eV per atom on average, and a compound carries its elements' errors in proportion.", "The states at the Fermi level are averaged over about 0.1 eV.", "The formation energy is relative to ω-Zr (lower in r²SCAN than its usual form), bcc Nb and ferromagnetic bcc Fe.", "The relaxed crystal is itself among the listed phases, one from the Materials Project.", "r²SCAN puts the magnetic metals Cr, Fe and Co too low in energy beside many of their compounds, so one that has been made can seem unstable, most of all where that element is among its competing phases. In our tests, the formation energies of CoSb, Co₂P, Zr₂Co, HfCo₂, FeGe, FeSi and Cr₃Si lay about 0.1 to 0.2 eV per atom above measured ones, but those of Pt's alloys with Cr or Fe (CrPt₃, FePt, FePt₃ and Fe₃Pt) lay about as far below.", "r²SCAN can give a metal moments that are too large, or that the real one lacks, and can choose the wrong order."], "values": {"formation_energy_eV_per_atom": -0.087, "energy_above_hull_meV_per_atom": 28, "cohesive_energy_eV_per_atom": 5.22, "band_gap_eV": 0.0, "states_at_fermi_level_per_eV_per_atom": 0.84, "unenhanced_sommerfeld_coefficient_mJ_per_K2_per_mol_of_atoms": 1.98, "density_g_per_cm3": 7.89, "volume_Å3_per_atom": 14.29, "magnetic_order": "ferrimagnetic", "kind_of_order_is_decided_in_this_method": true, "net_moment_μB_per_formula_unit": 7.59, "dimensions_of_bonding": 3, "is_polar": false, "nearest_neighbours_Å": {"Fe–Fe": 2.47, "Nb–Fe": 2.9, "Zr–Fe": 2.9}, "neighbours": {"Zr": "12 Fe at 2.90 Å and 4 Nb at 3.03 Å", "Nb": "12 Fe at 2.90 Å and 4 Zr at 3.03 Å", "Fe": "6 Fe (3 at 2.47 and 3 at 2.48 Å), 3 Nb at 2.90 Å and 3 Zr at 2.90 Å [icosahedron]"}, "lowest_mixture_of_other_formulas": [{"formula": "Nb6Fe7", "space_group": "R-3m", "share_of_atoms": 0.361, "formation_energy_eV_per_atom": -0.033, "structure_is_from": "the Materials Project"}, {"formula": "ZrFe2", "space_group": "Fd-3m", "share_of_atoms": 0.361, "formation_energy_eV_per_atom": -0.199, "structure_is_from": "the Materials Project"}, {"formula": "ZrFe5", "space_group": "F-43m", "share_of_atoms": 0.278, "formation_energy_eV_per_atom": -0.113, "structure_is_by_analogy": true}], "energy_above_that_mixture_meV_per_atom": 28}, "structure": {"cell": {"a": 6.999}, "sites": [["Zr", "4a", 0, 0, 0], ["Nb", "4c", 0.25, 0.25, 0.25], ["Fe", "16e", 0.6248, 0.6248, 0.6248]], "relaxed_in": "r²SCAN", "before_relaxation": {"source": "a calculated one from the Materials Project", "space_group": "F-43m", "cell": {"a": 7.002}, "sites": [["Zr", "4a", 0, 0, 0], ["Nb", "4c", 0.25, 0.25, 0.25], ["Fe", "16e", 0.6249, 0.6249, 0.6249]]}}, "repeats": [{"of": "relaxation and ground state", "report": ["VASP relaxed ZrNbFe₄ again in r²SCAN, from our DFT code's structure but with its own starting spins, with VASP's own PAW files and energies of the elements. Our DFT code's values are in brackets.", "It has space group F-43m, with a = 6.994 Å (6.999 Å).", "Formation energy: −0.090 eV per atom (−0.087).", "Volume: 14.26 Å³ per atom (14.29).", "Gap: 0.00 eV (0.00).", "Net moment: 7.54 μB per formula unit (7.59).", "Largest site moment: 2.49 μB (2.50).", "Magnetism: ferrimagnetic, with a net moment of 7.54 μB per formula unit (μ₀M = 1.028 T). The moments within atomic spheres, whose radii are about 0.4 of each atom's shortest bond and so grow with it, are Zr −0.51, Nb −0.82, Fe 2.49 μB.", "This is the lowest state found from nine collinear starts. On the structure relaxed from parallel spins, rougher runs with fewer k-points give the states these energies in meV per Fe, by the share of Fe–Fe pairs that are opposed: parallel on Fe with Zr and Nb opposed, 0; 1/4 at 2.47 Å and half at 4.28 Å, +72; 1/3 at 2.47 Å and 2/3 at 4.28 Å, +143; 2/3 at 2.47 Å and 1/3 at 4.28 Å, +290. With each relaxed and with the full k-points, the best other state whose large spins aren't parallel lies 68 meV per Fe higher. The list leaves out further states, from +78 up."], "run_times": {"this_calculation": ["The learned potential PET-OMat, finite-difference Hessian to precondition DFT's relaxation, 3 runs: from 9 s (12 atoms) to 10 s (6 atoms) on 4 vCPUs (AMD EPYC), summing to 28 s."]}}], "notes_on_the_results": {"notes": ["Another structure of this formula, one from the Materials Project in space group P-3m1, lies 16 meV per atom below the crystal. That structure has a formation energy of −0.103 eV per atom and 14.3 Å³ per atom, and is listed with 12 atoms in its primitive cell. On its own mesh of k-points, that structure's gap is zero in r²SCAN."]}, "run_times": {"relaxation_and_ground_state": ["Our DFT code, r²SCAN single point, 2 runs (6 atoms, spin-polarised): 5 s (5×5×5 k-mesh) and 12 s (8×8×8 k-mesh, light settings) on 4 vCPUs.", "Our DFT code, r²SCAN relaxation, 3 runs (spin-polarised): from 25 s (6 atoms, 8×8×8 k-mesh, 5 steps) to 3.0 min (12 atoms, 256 k-points, 6 steps) on 4 vCPUs, summing to 4.2 min.", "Our DFT code, r²SCAN single point, 9 runs: from 4 s (6 atoms, 8×8×8 k-mesh, light settings) to 38 s (12 atoms, 500 k-points, spin-polarised) on 4 vCPUs, summing to 3.5 min.", "Our DFT code, r²SCAN single point (12 atoms, 256 k-points, spin-polarised, light settings): 13 s on 16 vCPUs (AMD EPYC).", "Our DFT code, r²SCAN single point with band energies (6 atoms, 1,024 k-points, bands at 96 k-points, spin-polarised): 12 s on 4 vCPUs (AMD EPYC 9R45).", "Together these used 36 vCPU-minutes."]}}